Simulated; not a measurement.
{"material": "amorphous In₇₂Ga₁₈Zn₁₀ oxide", "nominal_atomic_percent": {"Ga": 7.35, "In": 29.39, "O": 59.18, "Zn": 4.08}, "how_its_cells_were_made": "The learned potential PET-MAD-S 1.6 cooled 6 melts of about 100 atoms (starting temperature 3200 to 3400 K) at 71 to 210 K/ps, with its pressure corrected to DFT's, to 45% of their starting temperature, and then to 300 K in a few ps. VASP, in r²SCAN+rVV10 without spin, then relaxed each glass's atoms and volume at 0 K. Springs kept the hot anions from pairing. So fast a quench leaves more disorder than a real glass has, and the composition may really crystallise or unmix.", "cell": "Number 4 of 6. One cell's values scatter about the glass's.", "atoms_in_the_cell": {"Ga": 7, "In": 29, "O": 58, "Zn": 4}, "structure": {"method": "A learned potential's quench, last relaxed in r²SCAN+rVV10 by our DFT code.", "cubic_cell_side_angstrom": 10.829, "positions_angstrom": {"Ga": [[6.58, 4.72, 1.07], [2.59, 5.73, 4.49], [2.64, 0.04, 4.43], [5.3, 6.39, 2.92], [6.86, 3.53, 3.99], [0.4, 3.85, 8.31], [4.84, 0.47, 7.87]], "In": [[7.96, 1.23, 7.92], [2.48, 3.13, 5.78], [3.13, 6.03, 7.75], [5.44, 0.76, 5.09], [1.75, 8.96, 7.25], [5.71, 1.76, 10.65], [5.64, 9.71, 2.26], [7.98, 9.07, 5.0], [5.38, 3.56, 8.02], [9.3, 2.58, 0.51], [9.5, 3.42, 5.24], [2.53, 7.64, 1.75], [10.7, 5.71, 2.39], [8.36, 0.62, 2.69], [8.52, 7.64, 0.49], [0.13, 10.32, 0.53], [9.54, 9.25, 8.43], [0.06, 8.69, 3.62], [4.74, 8.26, 5.3], [4.0, 2.7, 2.42], [3.0, 4.81, 0.13], [2.02, 1.12, 8.78], [6.05, 6.65, 9.51], [3.88, 9.12, 9.71], [10.59, 6.29, 6.07], [10.62, 0.47, 5.78], [8.53, 4.54, 9.08], [0.52, 6.86, 9.73], [0.97, 2.57, 2.7]], "O": [[9.7, 7.89, 5.14], [4.33, 6.28, 4.5], [3.37, 1.2, 5.69], [0.55, 2.24, 4.78], [2.44, 3.07, 1.07], [6.85, 10.57, 3.92], [3.96, 6.11, 1.68], [10.51, 3.8, 1.75], [4.97, 7.93, 8.41], [4.36, 5.25, 9.4], [2.45, 1.1, 2.93], [10.21, 5.12, 4.36], [5.35, 9.99, 6.5], [10.31, 8.7, 10.37], [1.37, 6.2, 0.76], [6.03, 1.65, 6.94], [9.26, 1.83, 6.5], [7.44, 4.19, 5.59], [4.02, 4.32, 6.73], [2.33, 7.81, 9.13], [0.43, 10.55, 7.72], [5.36, 2.51, 3.95], [2.62, 3.94, 3.79], [8.97, 0.22, 9.48], [7.64, 8.38, 9.37], [8.21, 10.0, 6.95], [0.02, 7.67, 7.69], [10.04, 3.04, 9.45], [9.73, 7.5, 2.19], [1.68, 5.32, 6.08], [8.09, 4.23, 0.32], [4.8, 0.77, 1.49], [1.5, 6.91, 3.51], [3.96, 9.02, 0.95], [9.89, 4.66, 7.27], [6.84, 5.32, 8.1], [6.72, 7.68, 6.06], [7.62, 9.49, 1.36], [9.42, 6.21, 9.99], [3.21, 10.35, 8.12], [1.29, 9.86, 5.14], [5.71, 10.64, 9.48], [8.35, 2.54, 3.58], [1.4, 2.56, 7.52], [9.56, 10.36, 4.09], [1.91, 0.14, 10.56], [10.3, 1.06, 1.66], [7.56, 1.38, 0.87], [6.61, 6.55, 0.65], [1.33, 9.38, 2.05], [6.02, 7.99, 3.38], [5.15, 3.59, 0.78], [6.51, 4.98, 2.9], [4.14, 1.96, 8.97], [7.01, 2.73, 9.13], [1.59, 5.06, 9.05], [3.01, 7.64, 6.33], [4.11, 9.86, 3.96]], "Zn": [[2.97, 0.01, 1.36], [7.47, 10.3, 10.45], [7.0, 5.86, 6.19], [6.58, 8.92, 7.71]]}}, "density": {"method": "The volume that VASP's r²SCAN+rVV10 gave after the learned potential's quench.", "known_error": "It was 4% from the measured density (root mean square) in 45 oxide glasses and dense films.", "g_per_cm3": 6.55}, "thermal_conductivity": {"method": "Calculated by the harmonic theory of Allen and Feldman, in r²SCAN+rVV10 without spin, by our plane-wave PAW DFT code. That relaxed the cell's atoms again at its volume, to 0.003 eV/Å, and found its force constants by perturbation theory, at 500 eV and Γ. They were interpolated to 4×4×4 wavevectors, with the long-ranged forces of the Born charges. A mode's diffusivity sums its couplings to the others by the heat flux, and we gave that sum's delta function a Gaussian's standard deviation of 1 meV, which is four spacings of the lower half of the modes. The modes have Bose–Einstein statistics, and the structure is frozen at every temperature. Anharmonicity, the long free paths of sound waves, any electrons' heat and a film's interfaces are left out.", "known_error": "It usually reads low, and it failed its check on films. For about 55 bulk oxide glasses at room temperature, it gave a median 0.8 of the measured value, and 0.65 to 1.1 for eight in ten. About a quarter of those were measured as diffusivities, which we multiplied by our own heat capacities. For 19 oxide and nitride films the median was 0.8 too, but that range was 0.5 to 1.6, and it predicted the changes between one laboratory's films no better than assuming none. In–Zn and In–Ga–Zn oxides read 0.45 to 0.75, and no oxide of Hf or Zr could be checked. Other temperatures are nearly unchecked, and the cold values can be much lower still, as Si₃N₄'s was at 100 K.", "at_300_k_w_per_m_k": 0.768, "along_x_y_and_z_at_300_k_w_per_m_k": [0.734, 0.817, 0.754], "by_temperature_w_per_m_k": {"100 K": 0.443, "150 K": 0.577, "200 K": 0.667, "250 K": 0.727, "300 K": 0.768, "400 K": 0.817, "500 K": 0.844, "600 K": 0.859}}, "dielectric_response": {"method": "Perturbation theory in r²SCAN+rVV10 by our DFT code, on a shifted 2×2×2 mesh, with the ions' part from the harmonic modes at Γ. One soft mode can dominate that part in a cell.", "known_error": "These weren't themselves checked against measurements. In 356 oxide cells both constants were a median 2% above those of a method in VASP, whose static constant erred by about 25% against measured oxides. That one was 1.6 to 1.8 times too high for five of nine films with much La or Zr, and only 0.4 to 0.6 of the four highest measured constants, those of Nb₂O₅, SrTa₂O₆, LaLuO₃ and a bismuth borate.", "electronic_dielectric_constant": 4.35, "static_dielectric_constant": 14.4, "mean_born_charges_e": {"Ga": 2.9, "In": 3.26, "O": -2.12, "Zn": 2.09}}, "notes_on_the_results": {"remarks": ["1 of the 6 melts showed Bragg peaks at first, and ended amorphous only when cooled again, faster."]}, "run_times": ["r²SCAN+rVV10 relaxation, perturbation theory with a field and Allen–Feldman sums in our DFT code (98 atoms): 613 s on 16 vCPUs (AMD EPYC)."]}